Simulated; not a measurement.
{"formula": "FeTiF6", "space_group": "P-1", "property": "lattice thermal conductivity", "of": {"temperature_K": 300}, "method": {"name": "the phonons' Boltzmann equation with three-phonon, four-phonon and isotope scattering but none by spins, and wave-like tunnelling between branches, on forces from r²SCAN+U", "program": "The DFT code, phono3py 4.13 and FourPhonon 1.3, with our own scripts for the force constants", "known_error": "In our test of r²SCAN near 300 K on 7 crystals with such strongly damped phonons, it was typically a factor of 1.4 from the measured value, and mostly too low. None of those was a metal or a magnet, or held hydrogen."}, "notes": ["The crystal is taken as perfectly ordered, and any mixing of its elements on one kind of site, as in a solid solution, would usually lower the conductivity, and greatly if their masses differ widely.", "The conductivity is a mean over directions, for the perfect lattice as it is at 0 K, whether or not that survives to this temperature.", "The force constants were fitted to the forces in 86 randomly displaced supercells, with Born charges found by perturbation theory with PBEsol+U, on the crystal as relaxed in that, with a U of 3.5 eV on Fe.", "The forces are those of the antiferromagnetic state that was calculated, at 0 K. Heat that the spins carry is left out, and so is their scattering of phonons. That scattering would lower the lattice's part, above all where the spins are disordered. In our test at 300 K, MnF₂, MnO and MnTe, and NiO and Fe₂O₃ with a U, came out at 0.7 to 1.4 times their measured conductivities, but Cr₂O₃ at 3.4 times.", "The strongest bonds set the cubic forces' share, which says little of a loosely held atom.", "The carriers' medians are weighted by the heat that each mode carries, and that of the free path needn't be the product of the other two. These medians follow whichever modes still carry the heat, so more scattering can raise them.", "Branches are counted from the lowest at each wavevector.", "The phonons' mesh has 1,331 wavevectors, and a listed mode's share of the heat is that of all its equivalent wavevectors together. The modes nearest Γ also stand for the longer waves that the mesh misses, so their shares, and those of the lowest frequencies, depend on the mesh. The four-phonon rates are sampled at random, so the lifetime and share of a mode that is scattered mostly that way can be far off.", "Tunnelling between branches is in the conductivity, and is left out of the shares of the heat and of the medians.", "An element's sites are numbered in the order in which the structure lists them.", "The heat capacity and the diffusivity too are the vibrations' alone.", "Wavevectors q are in the reciprocal axes of the conventional cell.", "The remaining notes are on the crystal's structure and ground state.", "In our tests on five chlorides and bromides, the gap in r²SCAN with a U was up to 1.5 eV too narrow. We have tested no fluoride, whose gap may be several eV too narrow.", "r²SCAN+U can choose the wrong magnetic order, or give one to a crystal that really has none.", "With a U, an order of the d orbitals can distort a crystal far more than it really does."], "caution": "Some of these results are doubtful; see the notes after them.", "structure": {"cell": {"a": 5.184, "b": 5.191, "c": 5.481, "alpha": 90.61, "beta": 118.04, "gamma": 119.42}, "sites": [["Fe", "1a", 0, 0, 0], ["Ti", "1g", 0, 0.5, 0.5], ["F", "2i", 0.1026, 0.8451, 0.7399], ["F", "2i", 0.1081, 0.7374, 0.267], ["F", "2i", 0.471, 0.6286, 0.7366]], "relaxed_in": "r²SCAN+U (U = 2.5 eV on Fe and 1.4 eV on Ti)", "starting_structure": "a calculated one, made by putting other elements into a structure from the Materials Project or the Crystallography Open Database and relaxing it with the learned potential PET-OMat"}, "values": {"conductivity_W_per_m_K": 2.8, "conductivity_by_axis_W_per_m_K": {"a": 2.6, "b": 2.6, "c": 3.1}, "principal_conductivities_W_per_m_K": [2.5, 2.6, 3.3], "isotopically_pure_conductivity_W_per_m_K": 2.8, "conductivity_in_100_nm_grains_W_per_m_K": 2.6, "conductivity_by_axis_within_one_100_nm_grain_W_per_m_K": {"a": 2.3, "b": 2.4, "c": 2.8}, "frequency_below_which_heat_is_carried_in_100_nm_grains_cm-1": {"50%": 71, "90%": 482}, "percent_of_heat_by_the_lowest_three_branches_in_100_nm_grains": 65, "lattice_thermal_diffusivity_mm2_per_s": 1.1, "isochoric_heat_capacity_MJ_per_m3_K": 2.57, "heat_carriers": {"median_free_path_nm": 5.9, "median_speed_km_per_s": 2.7, "median_lifetime_ps": 2.3, "percent_of_heat_capacity_that_carries_half_the_heat": 3.2}, "frequency_below_which_heat_is_carried_cm-1": {"50%": 65, "90%": 456}, "percent_of_heat_by_frequency_cm-1": {"0 to 100": 69, "100 to 200": 10, "200 to 300": 5, "300 to 400": 5, "400 to 500": 3, "500 to 600": 5, "over 600": 2}, "percent_of_heat_by_branch": {"1": 29, "2": 26, "3": 14, "4": 1, "5": 2, "6": 2, "7 to 24": 26}, "modes_that_carry_the_most_heat": [{"branch": 2, "at": "q = (1/11, 0, −1/11)", "equivalent_wavevectors": 2, "frequency_cm-1": 22, "speed_km_per_s": 4.4, "lifetime_ps": 18, "percent_of_heat": 1.6}, {"branch": 3, "at": "q = (0, 0, 1/11)", "equivalent_wavevectors": 2, "frequency_cm-1": 30, "speed_km_per_s": 4.4, "lifetime_ps": 14, "percent_of_heat": 1.2}, {"branch": 1, "at": "q = (1/11, 0, −1/11)", "equivalent_wavevectors": 2, "frequency_cm-1": 20, "speed_km_per_s": 3.7, "lifetime_ps": 14, "percent_of_heat": 0.9}, {"branch": 2, "at": "q = (1/11, −1/11, 0)", "equivalent_wavevectors": 2, "frequency_cm-1": 21, "speed_km_per_s": 3.5, "lifetime_ps": 16, "percent_of_heat": 0.9}, {"branch": 2, "at": "q = (0, 0, 1/11)", "equivalent_wavevectors": 2, "frequency_cm-1": 22, "speed_km_per_s": 3.7, "lifetime_ps": 13, "percent_of_heat": 0.8}, {"branch": 2, "at": "q = (0, 1/11, 0)", "equivalent_wavevectors": 2, "frequency_cm-1": 22, "speed_km_per_s": 3.6, "lifetime_ps": 13, "percent_of_heat": 0.8}, {"branch": 3, "at": "q = (1/11, −1/11, 0)", "equivalent_wavevectors": 2, "frequency_cm-1": 26, "speed_km_per_s": 3.8, "lifetime_ps": 11, "percent_of_heat": 0.8}, {"branch": 3, "at": "q = (1/11, 0, −1/11)", "equivalent_wavevectors": 2, "frequency_cm-1": 26, "speed_km_per_s": 4.3, "lifetime_ps": 8.7, "percent_of_heat": 0.7}], "heat_capacity_weighted_anharmonic_linewidth_percent_of_frequency": 4.9, "cubic_forces_at_classical_thermal_displacements_percent_of_harmonic": 21, "four_phonon_percent_of_heat_carrying_phonons_scattering": 19, "tunnelling_percent_of_conductivity": 17}, "ground_state": {"method": "r²SCAN+U", "program": "dft", "energy_above_hull_meV_per_atom": 0, "magnetic_order": "antiferromagnetic"}, "notes_on_the_results": {"notes": ["Those differ slightly, which adds to the error of any difference between the runs, and can by itself fail a check.", "The direction of the lowest principal value lies 28° from a.", "The conductivity would be 22% higher without four-phonon scattering, and 1% lower in the relaxation-time approximation.", "Our own correction for the longest sound waves, which phono3py's mesh samples poorly, gives 6% of the conductivity.", "The grains' walls are taken to scatter every phonon. The conductivity in grains includes 0.47 W/(m K) of tunnelling, which was calculated again with the walls' scattering added to the modes' widths. The values by axis within one grain include tunnelling.", "Tunnelling isn't calculated again for the mean values without four-phonon scattering and with one isotope of each element, but is held at 0.47 W/(m K).", "By the fitted force constants, the lowest optical mode at Γ is 92 cm⁻¹, with 100% of its kinetic energy on F (43% on F1 and 42% on F3); and the lowest mode of the waves that double the cell, at q = (1/2, 0, 0), is 54 cm⁻¹, moving the atoms mostly along c, with 45% of its kinetic energy on F (24% on F2 and 17% on F1), 30% on Fe and 24% on Ti. A mode can be low because its atoms are heavy, so these shares needn't show which atom is held most loosely.", "At 300 K its phonons are strongly damped. Heat then also shifts their frequencies, which is left out, and can change the value by a third or more.", "A separate calculation of its harmonic spectrum, by frozen waves, found no imaginary mode at its own wavevectors.", "The remaining notes are on the crystal's structure and ground state.", "The crystal's relaxation began in space group R-3 with 8 atoms in the primitive cell, and didn't keep that symmetry."]}, "run_times": {"this_property": ["Drawing of randomly displaced supercells: 2 s on 4 vCPUs (AMD EPYC).", "r²SCAN+U single point, 74 runs (spin-polarised): from 37 s (48 atoms, 2×2×2 k-mesh) to 7.3 min (64 atoms, 16 k-points) on 16 vCPUs (AMD EPYC), summing to 3.3 h.", "r²SCAN+U single point, with its SCF unconverged, 7 runs (80 atoms, spin-polarised): from 10 min (2×2×2 k-mesh) to 36 min (18 k-points) on 16 vCPUs (AMD EPYC), summing to 1.8 h.", "r²SCAN+U single point, 7 runs (80 atoms, spin-polarised): from 17 min (2×2×2 k-mesh) to 45 min (18 k-points) on 32 vCPUs, summing to 3.1 h.", "r²SCAN+U single point, 9 runs (spin-polarised): from 14 min (48 atoms, 12 k-points) to 34 min (64 atoms, 2×2×2 k-mesh) on 16 vCPUs (AMD EPYC), summing to 3.7 h.", "PBEsol+U single point, 4 runs (16 atoms, spin-polarised): from 5 s (24 k-points, light settings) to 29 s (60 k-points) on 4 vCPUs (AMD EPYC), summing to 67 s.", "PBEsol+U single point (16 atoms, 196 k-points, spin-polarised): 24 s on 16 vCPUs (AMD EPYC).", "PBEsol+U search for the lowest filling of the orbitals, 2 runs (16 atoms, spin-polarised, light settings): 13 s (12 k-points) and 93 s (18 k-points) on 4 vCPUs (AMD EPYC).", "PBEsol+U relaxation (16 atoms, 60 k-points, spin-polarised, 14 steps): 47 s on 16 vCPUs (AMD EPYC).", "PBEsol+U single point with band energies, 2 runs (16 atoms, 196 k-points, spin-polarised): 20 s (bands at 133 k-points) and 20 s (bands at 21 k-points) on 16 vCPUs (AMD EPYC).", "PBEsol+U DFPT permittivity and Born charges with their ground state (16 atoms, 75 k-points, further k-points of its own for the field's response, spin-polarised): 3.0 min on 16 vCPUs (AMD EPYC).", "phono3py and FourPhonon, phonon Boltzmann transport with three-phonon scattering and randomly sampled four-phonon processes, after a fit of force constants to given forces (8 atoms, 1,331 three-phonon q-points): 12 min on 16 vCPUs (AMD EPYC).", "Together these used 244 vCPU-hours."]}}